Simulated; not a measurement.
{"formula": "KCaP3O9", "space_group": "Pnma", "property": "refractive index and optical absorption", "method": {"name": "r²SCAN by independent particles, moved to HSE06's gap, without excitons, local fields, phonons or spin–orbit coupling", "program": "dft", "known_error": "In our tests on 54 crystals with direct gaps over 1.2 eV, it missed the refractive index measured below the gap by 3% on average, while Abbe numbers were about a quarter too high, and absorption near the edge was often only half the measured."}, "notes": ["The onsets share the error of HSE06's gap. In our tests on 19 crystals other than halides to which it gave over 6 eV, HSE06 missed the measured gap, mostly an edge of absorption, by 0.65 eV on average, and was usually too narrow.", "The remaining notes are on the crystal's structure and ground state.", "The gap in r²SCAN is typically 20 to 30% too narrow, by our tests."], "structure": {"cell": {"a": 9.668, "b": 7.599, "c": 12.377}, "sites": [["K", "4c", 0.0805, 0.25, 0.0812], ["Ca", "4c", 0.4791, 0.25, 0.7168], ["P", "4c", 0.1979, 0.25, 0.5364], ["P", "8d", 0.2476, 0.5543, 0.8473], ["O", "4c", 0.0942, 0.25, 0.6235], ["O", "4c", 0.3054, 0.25, 0.3164], ["O", "4c", 0.3493, 0.25, 0.5597], ["O", "8d", 0.121, 0.049, 0.8738], ["O", "8d", 0.1564, 0.5077, 0.2618], ["O", "8d", 0.1652, 0.0874, 0.456]], "relaxed_in": "r²SCAN", "starting_structure": "a calculated one from the Materials Cloud three-dimensional crystals database, as copied in the data set Massive Atomic Diversity"}, "values": {"refractive_index_at_long_wavelengths": 1.49, "electronic_permittivity": 2.23, "refractive_index_at_589_nm": 1.5, "refractive_index_at_589_nm_by_polarisation": {"along a": 1.51, "along b": 1.49, "along c": 1.5}, "birefringence_at_long_wavelengths": 0.022, "birefringence_at_589_nm": 0.022, "abbe_number": 79, "onset_of_direct_absorption_at_1_per_μm_eV": 7.99, "onset_above_band_gap_eV": 0.84, "onset_of_direct_absorption_at_10_per_μm_eV": 9.21, "direct_absorption_at_589_nm_per_μm": 0, "efficiency_of_an_ideal_solar_cell_0.5_μm_thick_by_direct_absorption_percent": 0.0}, "ground_state": {"method": "r²SCAN", "program": "dft", "energy_above_hull_meV_per_atom": 6, "magnetic_order": "none"}, "notes_on_the_results": {"notes": ["Every transition is moved up by 1.06 eV, which makes the least direct gap 7.23 eV, as in HSE06. The band gap in HSE06 is 7.15 eV, and without phonons nothing is absorbed between the two.", "The transition across r²SCAN's least direct gap, at Γ, is weak: its Kane energy 2|p|²/m is 0.08 eV, as a mean over polarisations (0.00 along a, 0.23 along b and 0.00 along c). That is summed over the 2 transitions within about 0.03 eV of the lowest. The first transition at that point whose mean Kane energy is 1 eV or more lies 1.00 eV higher.", "Direct absorption that is under 1 per μm, but can still matter in a thick piece, begins at the least direct gap of 7.23 eV.", "Some polarisation reaches 1 per μm at 7.64 eV, and at 8.21 eV all of them do, a spread of 0.58 eV. By axis, it is first reached at 7.64 eV along a, 8.03 eV along b and 8.21 eV along c.", "Up to 14 eV, the mean ε₂, smoothed by 0.1 eV, has a peak of 2.7 at 11.3 eV.", "The remaining notes are on the crystal's structure and ground state.", "Another structure of this formula, a measured one (COD 2203237) in space group P-6c2, lies 5 meV per atom below the crystal."]}, "run_times": {"this_property": ["HSE06 single point with band energies (56 atoms, 8 k-points, bands at 5 k-points): 37 s on 32 vCPUs (Intel Xeon).", "r²SCAN single point with independent-particle optics (56 atoms, 24 k-points, 394 bands, k·p interpolation between the k-points): 3.4 min on 16 vCPUs (Intel Xeon).", "r²SCAN single point with independent-particle optics (56 atoms, 24 k-points, 1 k-point for the optics, 144 empty bands): 46 s on 16 vCPUs (Intel Xeon).", "Together these used 87 vCPU-minutes."]}}